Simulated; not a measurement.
{"material": "amorphous SiO₂/largely crystalline HfO₂ with an oxide layer of 50% Hg and 50% La", "family": "dipole layers between amorphous silica and largely crystalline hafnia", "design": {"dopant": "La", "codopant": "Hg", "share": 50}, "added_cations_1e14_per_cm2": {"Hg": 3.63, "La": 3.63}, "method": "Learned potentials made this structure. NEP89 quenched the two films, and PET-MAD relaxed them, and then, with every mass set to 25 u, melted the middle of the stack at 5000 K, held it at 3200 K for 4.5 ps, cooled it to 1400 K in 9 ps and then to 100 K, and relaxed it. r²SCAN at 500 eV (PAW, Γ point, dipole correction) then relaxed it for up to 12 steps, towards 0.12 eV/Å. Atoms tagged 0 stayed where the potentials put them, and those tagged 2 moved as one body. The undoped stacks' and crystalline oxides' values were calculated beforehand in the DFT code, with the same PAW files. A threshold shift is the vacuum step of a blank, which is the same stack with a layer of HfO₂, less this stack's.", "check_against_measurements": "This method missed its check: for six elements, differences between mean shifts were 0.32 V off, where 0.25 was allowed and predicting no change gives 0.44. That supports a large change's direction, and not its size. The other quantities are unchecked. No measured shift was compared for Hg.", "limits": "There is no silicon channel, gate metal or fixed charge, and the layer was put at the interface by hand. The potentials have no explicit long-range electrostatics. PET-MAD's energies favour large dipoles more than r²SCAN's do, so it probably exaggerates differences between layers. The slab's free faces can set its gap. The melt's height is fixed by an assumed volume for each oxide, which the added thickness mostly repeats.", "note": "This is one small glass. Its step scatters from glass to glass by 0.6 to 1.2 V, depending on the layer, so only the mean of many is a prediction. A state's shares are as the DFT code divides it among the atoms, and another division would give other shares.", "zero_of_the_shifts": "The blank only adds HfO₂ to HfO₂, which should shift nothing, yet its vacuum step lies 0.26 ± 0.05 V from that of the stack with no layer, for an unknown cause. So the zero of these shifts is unsure by about that much, and those from the blank were mostly more negative than the measured ones.", "r2SCAN": {"vacuum_step_hafnia_less_silica_eV": -0.977, "slab_gap_eV": 0.59, "highest_filled_state_shares": {"O": 0.95, "Si": 0.0, "Hf": 0.05, "La": 0.0, "Hg": 0.0}, "lowest_empty_state_shares": {"O": 0.48, "Si": 0.01, "Hf": 0.02, "La": 0.01, "Hg": 0.48}, "threshold_shift_V": -0.572, "largest_force_left_eV_per_angstrom": 0.4, "dopants": {"Hg": {"effective_coordination_number": 2.03, "oxygen_bond_angstrom": 2.072, "share_of_its_oxygens_on_Si": 0.38, "share_of_its_oxygens_on_Hf": 0.62}, "La": {"effective_coordination_number": 5.61, "oxygen_bond_angstrom": 2.435, "share_of_its_oxygens_on_Si": 0.2, "share_of_its_oxygens_on_Hf": 0.75}}, "Si_O_Si_bridges": 42, "oxygens_on_one_Si": 12, "O_O_bonds": 0}, "structure_from_the_learned_potentials": {"cell_angstrom": [10.5, 10.5, 30.0], "elements": "O O Si O O O O O O O Si O O O Si Si O O Si Si O O Si Si O O Si O Si Si O Si Si Si Si Si O Si Si O Si O Si O O O O O Si O O O O O O Si O O O O O O O Si O O Si O O O O O Hf O O Hf O O O O O Hf Hf Hf O Hf O O O O Hf O O O Hf O O Hf Hf O O O O O O O Hf O O O Hf Hf Hf O O O O O O O O Hf O O O Hf Hf Hf O Hf O Hf O O Hf O O O O Hf Hf Hf O O La Hg O La O O O Hg Hg O O Hg La O O La O O", "tags": "010111010010110100001001011111000111000000000101000011110111110111111000211212212211112222212211112211211212211121122121221121121222211211221221111111111111111111", "positions_angstrom": [[8.918, 8.432, 8.652], [4.65, 8.557, 12.142], [9.775, 1.052, 7.418], [7.844, 10.001, 10.397], [5.335, 10.349, 16.242], [5.706, 0.446, 11.411], [4.837, 8.443, 8.25], [1.144, 4.974, 12.265], [6.283, 1.078, 8.866], [0.777, 1.049, 6.831], [5.948, 6.894, 16.049], [5.702, 6.305, 5.822], [3.312, 0.44, 12.349], [4.846, 6.726, 10.22], [7.134, 6.383, 6.694], [0.363, 3.593, 12.674], [3.78, 4.45, 5.567], [2.109, 9.531, 5.706], [1.842, 8.138, 6.548], [5.511, 2.351, 8.22], [9.836, 3.772, 13.881], [2.535, 3.349, 7.52], [4.111, 5.93, 6.218], [8.536, 3.541, 10.751], [6.579, 3.515, 7.998], [1.336, 0.422, 17.112], [0.695, 0.77, 10.082], [6.021, 6.292, 12.486], [6.72, 9.82, 16.845], [8.536, 8.554, 10.202], [4.159, 5.885, 7.841], [8.142, 3.76, 7.72], [2.794, 3.078, 9.09], [0.986, 8.47, 10.966], [2.153, 5.591, 11.162], [7.572, 6.277, 12.034], [8.94, 2.442, 7.119], [2.239, 0.499, 6.404], [9.228, 8.556, 7.062], [8.087, 7.658, 6.292], [5.133, 6.892, 8.685], [8.111, 5.044, 6.694], [3.501, 2.99, 6.256], [4.367, 2.756, 9.289], [4.866, 2.257, 6.746], [0.291, 0.769, 11.623], [2.849, 6.98, 5.899], [7.856, 4.746, 11.582], [3.508, 9.333, 8.58], [3.264, 0.193, 7.685], [6.653, 6.576, 8.236], [2.259, 8.384, 8.116], [9.862, 8.383, 11.11], [1.55, 6.985, 10.519], [3.405, 6.074, 12.136], [4.351, 10.052, 11.545], [0.204, 7.961, 6.604], [2.482, 4.445, 10.019], [7.632, 2.18, 10.825], [8.548, 6.623, 13.276], [6.506, 2.229, 19.2], [8.165, 10.493, 16.453], [8.663, 4.085, 9.23], [6.891, 0.807, 10.373], [3.742, 9.787, 10.076], [10.015, 3.251, 11.312], [4.731, 6.97, 11.819], [1.84, 1.876, 9.65], [7.625, 7.354, 10.794], [9.102, 10.183, 6.809], [2.8, 1.732, 5.474], [9.939, 0.973, 9.038], [10.234, 8.005, 24.1], [8.403, 0.144, 20.95], [2.413, 8.412, 16.417], [6.734, 2.757, 24.102], [1.461, 5.252, 20.943], [1.487, 4.05, 24.474], [3.234, 1.282, 22.713], [3.461, 7.351, 19.832], [10.232, 9.256, 22.516], [3.234, 2.756, 24.1], [1.481, 0.251, 13.2], [10.279, 4.276, 20.216], [6.697, 5.046, 18.813], [3.188, 10.198, 16.522], [8.484, 1.611, 24.527], [3.234, 6.532, 22.715], [6.735, 6.532, 22.714], [8.483, 9.3, 24.474], [8.484, 5.419, 23.002], [4.978, 7.048, 14.762], [10.235, 6.534, 22.711], [1.483, 1.609, 24.525], [4.825, 1.104, 18.976], [9.828, 2.645, 17.147], [7.152, 5.816, 16.036], [10.193, 9.723, 20.27], [3.234, 8.006, 24.102], [4.984, 1.61, 24.526], [10.475, 9.915, 14.585], [10.048, 7.982, 17.134], [10.234, 1.283, 22.714], [1.728, 4.991, 16.085], [5.003, 4.904, 20.855], [4.985, 6.86, 24.526], [4.928, 6.162, 19.169], [6.733, 9.255, 22.518], [10.233, 4.007, 22.52], [5.031, 10.238, 20.781], [6.912, 9.31, 20.394], [10.213, 9.863, 16.678], [6.736, 8.004, 24.101], [8.799, 2.92, 19.749], [6.676, 10.225, 18.482], [4.98, 4.05, 24.475], [8.481, 4.052, 24.476], [10.212, 5.364, 18.555], [6.734, 1.282, 22.714], [7.319, 2.676, 16.569], [8.486, 6.859, 24.527], [4.984, 0.169, 23.001], [6.278, 7.598, 19.668], [1.486, 0.043, 20.946], [3.234, 4.006, 22.516], [2.994, 3.918, 20.388], [6.967, 3.873, 20.332], [1.483, 0.17, 22.999], [3.926, 2.207, 20.243], [4.984, 5.42, 23.002], [4.983, 9.3, 24.475], [8.483, 0.171, 23.001], [6.734, 4.005, 22.518], [1.135, 8.497, 19.534], [2.95, 9.192, 20.308], [1.482, 9.3, 24.472], [2.598, 0.581, 14.848], [8.481, 5.219, 20.881], [3.234, 9.254, 22.517], [10.234, 2.756, 24.102], [8.328, 1.731, 18.11], [1.483, 5.42, 23.002], [1.483, 6.859, 24.526], [8.75, 8.301, 20.07], [8.329, 6.789, 18.44], [9.508, 8.294, 13.824], [1.293, 3.046, 19.587], [8.853, 4.28, 15.742], [3.598, 9.96, 18.611], [3.815, 1.782, 17.368], [3.322, 4.833, 18.673], [3.25, 5.998, 15.178], [3.491, 2.704, 13.996], [6.855, 8.222, 16.558], [9.652, 0.175, 18.572], [5.504, 2.682, 15.574], [1.682, 6.828, 17.923], [4.89, 6.638, 17.255], [1.177, 9.697, 9.88], [1.697, 2.852, 17.282], [1.488, 2.483, 13.136], [1.529, 8.854, 12.426]]}, "structure_after_r2SCAN": {"cell_angstrom": [10.5, 10.5, 30.0], "elements": "O O Si O O O O O O O Si O O O Si Si O O Si Si O O Si Si O O Si O Si Si O Si Si Si Si Si O Si Si O Si O Si O O O O O Si O O O O O O Si O O O O O O O Si O O Si O O O O O Hf O O Hf O O O O O Hf Hf Hf O Hf O O O O Hf O O O Hf O O Hf Hf O O O O O O O Hf O O O Hf Hf Hf O O O O O O O O Hf O O O Hf Hf Hf O Hf O Hf O O Hf O O O O Hf Hf Hf O O La Hg O La O O O Hg Hg O O Hg La O O La O O", "tags": "010111010010110100001001011111000111000000000101000011110111110111111000211212212211112222212211112211211212211121122121221121121222211211221221111111111111111111", "positions_angstrom": [[8.918, 8.432, 8.652], [4.657, 8.524, 12.116], [9.775, 1.052, 7.418], [7.823, 9.992, 10.409], [4.724, 10.799, 16.373], [5.669, 0.44, 11.411], [4.837, 8.443, 8.25], [1.047, 5.098, 12.206], [6.283, 1.078, 8.866], [0.777, 1.049, 6.831], [5.552, 7.189, 15.92], [5.702, 6.305, 5.822], [3.282, 0.306, 12.461], [4.877, 6.688, 10.228], [7.134, 6.383, 6.694], [0.352, 3.67, 12.586], [3.78, 4.45, 5.567], [2.109, 9.531, 5.706], [1.842, 8.138, 6.548], [5.511, 2.351, 8.22], [9.936, 3.737, 13.889], [2.535, 3.349, 7.52], [4.111, 5.93, 6.218], [8.497, 3.53, 10.734], [6.579, 3.515, 7.998], [0.753, 0.767, 16.94], [0.696, 0.786, 10.066], [6.028, 6.294, 12.527], [6.12, 10.178, 16.861], [8.522, 8.553, 10.193], [4.159, 5.885, 7.841], [8.142, 3.76, 7.72], [2.794, 3.078, 9.09], [0.962, 8.481, 10.995], [2.143, 5.616, 11.127], [7.557, 6.269, 12.007], [8.94, 2.442, 7.119], [2.239, 0.499, 6.404], [9.228, 8.556, 7.062], [8.087, 7.658, 6.292], [5.133, 6.892, 8.685], [8.111, 5.044, 6.694], [3.501, 2.99, 6.256], [4.367, 2.756, 9.289], [4.866, 2.257, 6.746], [0.274, 0.826, 11.617], [2.849, 6.98, 5.899], [7.817, 4.72, 11.608], [3.508, 9.333, 8.58], [3.264, 0.193, 7.685], [6.653, 6.576, 8.236], [2.259, 8.384, 8.116], [9.839, 8.36, 11.109], [1.6, 7.046, 10.518], [3.407, 6.014, 12.117], [4.331, 10.022, 11.554], [0.204, 7.961, 6.604], [2.456, 4.449, 10.008], [7.603, 2.172, 10.837], [8.555, 6.592, 13.264], [5.977, 2.587, 18.855], [7.532, 10.924, 16.439], [8.663, 4.085, 9.23], [6.861, 0.796, 10.377], [3.714, 9.79, 10.083], [9.979, 3.273, 11.279], [4.723, 6.935, 11.826], [1.85, 1.871, 9.649], [7.616, 7.342, 10.786], [9.102, 10.183, 6.809], [2.8, 1.732, 5.474], [9.939, 0.973, 9.038], [9.604, 8.408, 24.037], [7.775, 0.512, 20.87], [2.085, 8.677, 16.36], [6.104, 3.161, 24.039], [0.874, 5.644, 20.863], [0.857, 4.454, 24.411], [2.604, 1.685, 22.649], [2.918, 7.834, 19.571], [9.602, 9.66, 22.453], [2.604, 3.159, 24.037], [1.414, 0.308, 13.152], [9.695, 4.622, 20.222], [6.074, 5.305, 18.733], [2.604, 10.506, 16.573], [7.854, 2.015, 24.463], [2.604, 6.936, 22.651], [6.105, 6.935, 22.651], [7.853, 9.704, 24.411], [7.854, 5.823, 22.938], [4.582, 7.152, 14.614], [9.605, 6.938, 22.647], [0.853, 2.013, 24.461], [4.336, 1.397, 19.08], [9.291, 3.095, 16.952], [6.886, 6.276, 15.939], [9.575, 10.147, 20.21], [2.604, 8.409, 24.038], [4.354, 2.013, 24.463], [10.208, 10.095, 14.501], [9.513, 8.428, 17.096], [9.604, 1.687, 22.65], [1.191, 5.396, 16.021], [4.387, 5.383, 20.795], [4.355, 7.263, 24.463], [4.347, 6.522, 19.067], [6.103, 9.659, 22.454], [9.603, 4.41, 22.457], [4.426, 10.603, 20.72], [6.365, 9.565, 20.371], [9.598, 10.266, 16.542], [6.106, 8.408, 24.038], [8.21, 3.27, 19.669], [6.059, 10.458, 18.504], [4.35, 4.454, 24.412], [7.851, 4.455, 24.413], [9.694, 5.67, 18.518], [6.104, 1.686, 22.651], [6.892, 3.215, 16.255], [7.856, 7.263, 24.463], [4.354, 0.573, 22.938], [5.738, 7.871, 19.6], [0.862, 0.47, 20.868], [2.604, 4.409, 22.453], [2.434, 4.303, 20.364], [6.341, 4.19, 20.264], [0.853, 0.574, 22.936], [3.727, 2.774, 20.265], [4.354, 5.824, 22.939], [4.353, 9.703, 24.411], [7.853, 0.574, 22.938], [6.104, 4.408, 22.455], [0.521, 8.841, 19.588], [2.302, 9.571, 20.299], [0.852, 9.704, 24.409], [2.314, 1.057, 14.863], [7.844, 5.547, 20.777], [2.604, 9.658, 22.454], [9.604, 3.159, 24.039], [7.877, 2.187, 17.966], [0.853, 5.824, 22.939], [0.853, 7.263, 24.463], [8.18, 8.676, 19.969], [7.761, 7.047, 18.396], [9.404, 8.366, 13.791], [0.749, 3.369, 19.623], [8.476, 4.68, 15.278], [2.845, 10.555, 18.636], [3.261, 2.308, 17.382], [2.694, 5.215, 18.613], [2.812, 6.265, 15.175], [3.106, 3.046, 14.285], [6.258, 8.626, 16.419], [9.111, 0.625, 18.473], [4.934, 3.111, 16.484], [1.074, 7.208, 17.952], [4.53, 6.814, 17.114], [1.166, 9.713, 9.923], [1.067, 3.348, 17.301], [1.588, 2.598, 12.833], [1.411, 8.862, 12.496]]}, "run_times": ["melt and quench of 2 cells with the learned potential PET-MAD, 64 runs (162 atoms): 2,483 to 5,645 s each on 4 vCPUs (AMD EPYC, Intel Xeon).", "r²SCAN relaxation, 117 runs (162 atoms): 129 to 1,489 s each on 16 vCPUs (AMD EPYC, Intel Xeon).", "HSE06 single point, 3 runs (162 atoms): 426 to 849 s each on 16 vCPUs (AMD EPYC, Intel Xeon)."]}